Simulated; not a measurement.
{"formula": "CsEuAg2Te4", "space_group": "P4mm", "property": "band gap", "method": {"name": "HSE06, without phonons or spin–orbit coupling", "program": "dft", "known_error": "In our tests HSE06 left no gap in two magnets that are measured to have one of about 1 eV or more."}, "notes": ["The calculation keeps the crystal's symmetry, so it could miss a gap that needs orbitals or charges to order, or atoms to pair.", "The remaining notes are on the crystal's structure and ground state.", "r²SCAN puts Eu's filled 4f levels too high, which narrows the gap of a compound of divalent Eu or closes it, and its volume can be 5% too small."], "caution": "The crystal's structure or ground state is in some doubt; see the notes after the results.", "values": {"band_gap_eV": 0.0}, "structure": {"cell": {"a": 4.483, "c": 12.364}, "sites": [["Cs", "1a", 0, 0, 0], ["Ag", "2c", 0.5, 0, 0.2954], ["Eu", "1b", 0.5, 0.5, 0.5325], ["Te", "1a", 0, 0, 0.4518], ["Te", "1b", 0.5, 0.5, 0.159], ["Te", "2c", 0.5, 0, 0.7368]], "relaxed_in": "r²SCAN+rVV10", "starting_structure": "a calculated one, made by putting other elements into a structure from the Materials Project or the Crystallography Open Database and relaxing it with the learned potential PET-OMat"}, "ground_state": {"method": "r²SCAN+rVV10", "program": "dft", "energy_above_hull_meV_per_atom": 0, "band_gap_eV": 0.0, "band_gap_with_spin_orbit_eV": 0.0, "magnetic_order": "ferromagnetic", "kind_of_order_is_decided_in_this_method": false}, "notes_on_the_results": {"notes": ["Neither spin has a gap at the Fermi level in HSE06.", "The remaining notes are on the crystal's structure and ground state.", "The magnetic order is undecided, since the lowest states are too close to rank with confidence.", "r²SCAN+rVV10 can choose the wrong magnetic order in a metal."]}, "run_times": {"this_property": ["HSE06 single point with band energies, 2 runs (8 atoms, 72 k-points, bands at 7 k-points, spin-polarised): 1.7 to 2.8 min each on 16 vCPUs (Intel Xeon).", "PBEsol+U single point, 2 runs (8 atoms, 16 k-points, spin-polarised): 9 to 10 s each on 4 vCPUs (Intel Xeon).", "PBEsol+U search for the lowest filling of the orbitals (8 atoms, 16 k-points, spin-polarised, light settings): 10 s on 4 vCPUs (Intel Xeon).", "Together these used 74 vCPU-minutes."]}}